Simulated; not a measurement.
{"formula": "CsTlSnCl4", "space_group": "I4mm", "property": "Mössbauer parameters", "of": {"nucleus": "119Sn"}, "method": {"name": "r²SCAN+rVV10", "program": "dft", "known_error": "In our tests its isomer shifts missed 27 measured ones by 0.12 mm/s on average, and its splittings were typically a quarter off, and too large for tin(II)."}, "notes": ["The parameters are for atoms at rest. Velocities are for the γ ray of 23.87 keV. The splitting has the sign of eQVzz, for the excited level's tabulated quadrupole moment Q of −132 mb (Stone, IAEA, INDC(NDS)-0833, 2021).", "The isomer shift is against CaSnO₃ or SnO₂, from the density at the nucleus by a straight line that is fitted to the measured shifts of 27 sites. How well it ranks similar crystals hasn't been tested.", "Spin–orbit coupling is left out, which can move the gradients at and beside Tl and Sn. In our tests it moved some heavy elements' by next to nothing, and Bi's in Bi₂Se₃ by over half.", "The remaining notes are on the crystal's structure and ground state.", "Without spin–orbit coupling, the gap in r²SCAN+rVV10 of a halide of Tl or Pb is typically about 10% too narrow.", "With spin–orbit coupling a gap in r²SCAN+rVV10 is usually too narrow, so it needn't be nearer the real one than the gap without."], "structure": {"cell": {"a": 5.461, "c": 16.544}, "sites": [["Cs", "2a", 0, 0, 0], ["Tl", "2a", 0, 0, 0.2797], ["Sn", "2a", 0, 0, 0.6415], ["Cl", "2a", 0, 0, 0.455], ["Cl", "2a", 0, 0, 0.7991], ["Cl", "4b", 0, 0.5, 0.148]], "relaxed_in": "r²SCAN+rVV10", "starting_structure": "a calculated one from the Alexandria database"}, "values": {"sites": {"Sn": {"isomer_shift_mm_per_s": 4.12, "quadrupole_splitting_mm_per_s": 0.32, "Vzz_1e21_V_per_m2": -3.91, "asymmetry": 0, "Vzz_axis": "along c (towards a neighbouring Cl)"}}}, "ground_state": {"method": "r²SCAN+rVV10", "program": "dft", "energy_above_hull_meV_per_atom": 78, "magnetic_order": "none"}, "notes_on_the_results": {"notes": ["By Löwdin's projections, Sn's valence shell holds 1.87 s and 1.44 p electrons, of which the p orbital along the axis of Vzz holds 0.50 electrons, and the two across it 0.47 each on average. These counts move charge from anions to cations, so they compare only between sites with like neighbours, and to about 0.03 electron. In our tests an imbalance of under 0.2 electron followed the gradient poorly. In a few test crystals an s electron was worth about +3.6 mm/s of shift, and a p electron −0.4."]}, "run_times": {"this_property": ["r²SCAN+rVV10 single point with electric field gradients (7 atoms, 147 k-points): 24 s on 4 vCPUs (Intel Xeon).", "r²SCAN+rVV10 single point (7 atoms, 147 k-points): 30 s on 4 vCPUs (Intel Xeon).", "Together these used 3.6 vCPU-minutes."]}}